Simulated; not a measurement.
{"molecule": "Rh(thd)(CO)", "what": "The cross section and rate for the ionisation of carbonyl(2,2,6,6-tetramethyl-3,5-heptanedionato)rhodium by electrons, with its polarisability, in the gas", "formula": "C12H19O3Rh", "ligands": {"thd": "2,2,6,6-tetramethyl-3,5-heptanedionato", "CO": "carbonyl"}, "about": "Each species is calculated as one molecule in vacuum, in its lowest form found. Molecules are chosen to fill series, and some have never been made.", "series": ["The ions of Rh(CO)X, in the gas", "The ions of Rh(thd)(CO)ₙ, in the gas"], "method": {"structure": "The lowest form found of the neutral, a singlet, from starts that the learned potential OrbMol-v2 proposed. It was relaxed in ωB97X-D3(BJ), in PySCF.", "cross_section": "The binary-encounter-Bethe (BEB) model of Kim and Rudd (Phys. Rev. A 50, 3954), a formula with no fitted constant, on the binding and kinetic energies of Hartree–Fock orbitals from PySCF 2.15.1. Those are in def2-TZVP. The level with the largest share (99%) of the orbital that ωB97X-D3(BJ)'s ion lacks is moved to ωB97M-V's vertical ionisation energy, as is any that lies above that, and the others keep Hartree–Fock's energies, which are often too deep. The rates depend strongly on those levels, so they're rougher than the peak. It's the total over all the ions that a collision gives, but leaves out excitation followed by autoionisation. Orbitals of like energies are listed together. Atoms beyond Ne have that basis uncontracted, and SBKJC core potentials, after Huo and Kim (Chem. Phys. Lett. 319, 576). Ionisation from those cores is left out.", "on_G₀W₀'s_levels": "The same sum, on ωB97X-D3(BJ)'s orbitals in that basis, with their binding energies from PySCF's G₀W₀ (density-fitted, by analytic continuation), and with no level moved. Each estimates a band of the photoelectron spectrum, without spin–orbit coupling, though beyond about 20 eV a real band often breaks up into satellites. Levels that DFT puts deeper than 40 eV only keep DFT's energies, and are marked so. A level's make-up is Löwdin's, in the free atoms' orbitals.", "dipole_and_polarisability": "ωB97M-V without its VV10 term, in PySCF, with all electrons in x2c-TZVPPall and diffuse functions. The polarisability is the electronic part alone, from the dipole in small static fields."}, "checks_against_measurements": ["On 1 measured peak cross section of a transition metal's compound, BEB on Hartree–Fock's levels is off by 0.30 Å² (2.0%), but that is too few to judge. BEB on G₀W₀'s levels is off by 9.7%.", "The rates, and the cross sections away from the peak, aren't checked.", "On 23 measured first photoelectron bands of transition metals' compounds (mostly closed shells), G₀W₀ is off by a mean of 0.25 eV (2.6%) and at most 0.7 eV, which passes the limit of 5% that was set beforehand. Their deeper levels aren't checked.", "On 16 measured polarisabilities (of hydrides, halides, three metallocenes and OsO4), ωB97M-V is off by a mean of 0.31 Å³ (3.6%), which passes the limit of 6% that was set beforehand, as do its trends. It had no case like this one, so this counts as unchecked."], "vertical_ionisation_energy_eV": {"ωB97M-V": 7.54, "PBE0-D3(BJ)": 7.4, "r²SCAN-D4": 7.33, "B2GP-PLYP-D3(BJ)": 7.66}, "Hartree–Fock_orbitals_[binding_eV,kinetic_eV,electrons]": [[8.9, 44.8, 2], [9.3, 67.4, 2, "moved to the ionisation energy"], [10.2, 72.5, 2], [10.5, 65.0, 2], [11.1, 73.1, 2], [11.4, 54.1, 2], [12.6, 48.6, 2], [12.8, 36.7, 8], [14.0, 31.1, 4], [14.1, 36.0, 4], [14.2, 43.4, 2], [14.3, 32.7, 2], [14.6, 30.4, 2], [15.0, 37.3, 2], [15.5, 36.8, 4], [15.8, 34.4, 2], [16.0, 28.2, 2], [16.5, 28.6, 6], [17.2, 50.0, 6], [17.5, 39.4, 2], [18.5, 42.3, 4], [19.6, 51.7, 2], [19.8, 42.7, 2], [21.7, 64.5, 2], [22.2, 42.3, 2], [24.0, 45.5, 2], [25.4, 35.0, 8], [27.8, 42.6, 2], [30.1, 37.6, 4], [37.4, 70.1, 4], [40.7, 77.4, 2], [63.6, 64.8, 6], [101.0, 43.1, 2], [306.2, 436.0, 24], [560.0, 794.4, 6]], "BEB_cross_section_Å²": {"8 eV": 0.0663, "10 eV": 0.535, "12 eV": 1.45, "15 eV": 4.08, "20 eV": 11.3, "30 eV": 23.1, "50 eV": 33.7, "70 eV": 36.6, "100 eV": 36.4, "200 eV": 29.8, "500 eV": 17.9, "1000 eV": 11.0}, "its_peak": {"eV": 82, "Å²": 36.9}, "BEB_rate_coefficient_for_Maxwellian_electrons_m³_per_s": {"kT = 2 eV": {"value": 9.1e-16, "with_the_methods'_highest_and_lowest_ionisation_energies": [8.8e-16, 9.7e-16]}, "kT = 3 eV": {"value": 6.6e-15, "with_the_methods'_highest_and_lowest_ionisation_energies": [6.5e-15, 6.8e-15]}, "kT = 5 eV": {"value": 4.2e-14, "with_the_methods'_highest_and_lowest_ionisation_energies": [4.2e-14, 4.3e-14]}, "kT = 10 eV": {"value": 2.3e-13, "with_the_methods'_highest_and_lowest_ionisation_energies": [2.3e-13, 2.3e-13]}}, "on_G₀W₀'s_levels": {"G₀W₀_levels_[binding_eV,kinetic_eV,electrons,make-up]": [[7.6, 66.0, 2, "80% Rh 4d"], [7.9, 62.5, 2, "46% Rh 4d, 27% C 2p"], [8.3, 68.7, 2, "74% Rh 4d"], [9.0, 74.9, 2, "69% Rh 4d, 23% O 2p"], [9.1, 54.1, 2, "49% Rh 4d, 39% C 2p"], [10.1, 55.8, 2, "46% C 2p, 37% O 2p"], [11.1, 53.7, 2, "35% C 2p, 34% O 2p"], [11.9, 36.9, 8, "71% C 2p, 21% H 1s"], [12.8, 41.7, 4, "46% C 2p, 24% H 1s"], [13.1, 31.2, 4, "55% C 2p, 38% H 1s"], [13.2, 34.8, 4, "50% C 2p, 31% H 1s"], [13.7, 30.1, 2, "59% C 2p, 35% H 1s"], [13.7, 35.3, 2, "47% C 2p, 28% H 1s"], [14.2, 38.4, 4, "48% C 2p, 24% O 2p"], [14.5, 33.4, 2, "53% C 2p, 23% O 2p"], [15.0, 29.9, 4, "64% C 2p, 25% H 1s"], [15.2, 28.9, 2, "66% C 2p, 23% H 1s"], [15.2, 32.1, 2, "62% C 2p"], [15.3, 49.5, 2, "35% C 2p, 32% O 2p"], [15.3, 52.1, 4, "57% O 2p, 31% C 2p"], [15.9, 34.2, 2, "61% C 2p"], [16.6, 36.6, 2, "54% C 2p"], [16.6, 49.4, 2, "38% C 2p, 38% O 2p"], [17.3, 55.0, 2, "45% O 2p, 20% C 2p"], [17.7, 43.2, 2, "45% C 2p, 23% C 2s"], [18.6, 63.0, 2, "39% O 2p, 24% C 2s"], [19.5, 40.4, 2, "40% C 2p, 26% C 2s"], [20.9, 46.3, 2, "38% C 2p, 32% C 2s"], [22.4, 35.9, 8, "47% C 2s, 32% H 1s"], [23.7, 43.4, 2, "50% C 2s, 33% C 2p"], [25.8, 38.4, 4, "61% C 2s"], [31.5, 70.8, 4, "57% O 2s"], [34.2, 78.5, 2, "58% O 2s"], [55.2, 65.4, 2, "100% Rh 4p", "DFT's"], [56.5, 65.1, 4, "98% Rh 4p", "DFT's"], [89.4, 43.8, 2, "97% Rh 4s", "DFT's"], [280.2, 435.5, 24, "99% C 1s", "DFT's"], [523.8, 793.8, 6, "100% O 1s", "DFT's"]], "BEB_cross_section_Å²": {"8 eV": 0.0749, "10 eV": 1.07, "12 eV": 2.6, "15 eV": 6.7, "20 eV": 15.9, "30 eV": 29.4, "50 eV": 40.7, "70 eV": 43.3, "100 eV": 42.5, "200 eV": 34.3, "500 eV": 20.4, "1000 eV": 12.5}, "its_peak": {"eV": 76, "Å²": 43.5}, "BEB_rate_coefficient_for_Maxwellian_electrons_m³_per_s": {"kT = 2 eV": 1.6e-15, "kT = 3 eV": 1e-14, "kT = 5 eV": 6.1e-14, "kT = 10 eV": 3e-13}, "agreement": "Its first level, at 7.56 eV, is within 1% of ωB97M-V's vertical ionisation energy without its spin–orbit shift. Its peak is 18% above that on Hartree–Fock's levels, and its rate at kT = 3 eV is 57% above theirs."}, "in_ωB97M-V": {"dipole_moment_D": 2.79, "mean_polarisability_Å³": 29.2}, "atoms_in_ωB97X-D3(BJ)_Å": "Rh 0.000 0.000 0.000; C 0.226 -4.278 -1.969; C 0.730 -4.206 -0.516; C 2.267 -4.100 -0.502; C 0.305 -5.476 0.231; C 0.172 -2.917 0.106; O 0.517 -1.853 -0.505; C -0.646 -2.943 1.248; C -1.206 -1.826 1.893; C -2.092 -1.989 3.142; C -2.283 -3.449 3.570; C -1.425 -1.209 4.291; C -3.467 -1.372 2.823; O -1.066 -0.604 1.552; H 0.538 -3.390 -2.537; H 0.634 -5.173 -2.464; H -0.874 -4.340 -2.001; H 2.604 -3.211 -1.053; H 2.708 -4.993 -0.974; H 2.648 -4.034 0.529; H 0.659 -5.477 1.273; H 0.741 -6.355 -0.270; H -0.789 -5.603 0.233; H -0.869 -3.914 1.672; H -2.773 -4.046 2.785; H -2.925 -3.483 4.464; H -1.327 -3.929 3.829; H -1.301 -0.150 4.026; H -0.432 -1.626 4.525; H -2.046 -1.275 5.198; H -3.367 -0.315 2.542; H -4.122 -1.441 3.707; H -3.955 -1.907 1.993; C -0.432 1.754 0.404; O -0.712 2.832 0.673", "run_times": ["ωB97X-D3(BJ) relaxations of a neutral species, with its vibrations, and its single points in four functionals and with spin–orbit coupling, and its ions at that structure, its Hartree–Fock orbitals and its dipole in small fields, in PySCF (35 atoms): 2,773 s on 32 vCPUs (Intel Xeon).", "ωB97X-D3(BJ) single points of a neutral and its cation, with the neutral's Hartree–Fock orbitals and G0W0 levels, in PySCF (35 atoms): 787 s on 32 vCPUs (Intel Xeon)."]}